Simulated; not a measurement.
{"formula": "BaCaMgBi2", "space_group": "Cmc2_1", "property": "phonon spectrum", "method": {"name": "harmonic phonons by finite displacements in r²SCAN+rVV10", "program": "The DFT code for the forces and phonopy 4.13 for the interpolation, with our own scripts for the force constants and sums", "known_error": "In our tests of r²SCAN on insulators without moments, the highest optical frequency at Γ, without any longitudinal shift, was typically 1.3% from the measured one (91 crystals) and the entropy at 298 K 1.2% (62), with nine in ten within about 6 and 4%, but one soft polar mode was 30% too low."}, "notes": ["The force constants are from frozen waves at 6 distinct wavevectors, on a superlattice that is at least 9 Å across.", "The LO–TO splitting is from Born charges and ε∞ found by perturbation theory with r²SCAN.", "The optical frequencies at Γ are without the shift of the longitudinal modes.", "On a superlattice under 10 Å across the displacements may be off by 5% or more, since it has few of the long waves on which they rest.", "The sums over the modes are given whether or not the crystal survives to each temperature, and leave out anharmonicity and thermal expansion.", "An instability between the calculated wavevectors could be missed, as could a weak one to a uniform strain.", "The Debye temperature is that of a Debye spectrum with the same mean frequency, and can lie far from the usual one, which rests on the sound waves.", "The dispersion's lines are in the reciprocal axes of the conventional cell, and run from Γ up to the wave that doubles the primitive cell. A point with * is interpolated, which is least sure for the lowest branches, and can make a real mode imaginary. At ζ = 0 the longitudinal modes have their shift for that direction. On a superlattice under 10 Å across, a low mode with * can be off by half or more, as one was in our test of HfVGe.", "Wavevectors q are in the reciprocal axes of the conventional cell. After ≡ comes the shortest equivalent one.", "The vibrations are calculated without spin–orbit coupling, which can shift them with such heavy atoms.", "The remaining notes are on the crystal's structure and ground state.", "Without spin–orbit coupling, the gap in r²SCAN+rVV10 of a compound of Pb, Bi or Po can be far wider than the real one, as it is in PbTe and Bi₂Te₃.", "With spin–orbit coupling a gap in r²SCAN+rVV10 is usually too narrow, so it needn't be nearer the real one than the gap without."], "values": {"has_imaginary_modes": false, "highest_frequency_cm-1": 264, "optical_frequencies_at_gamma_cm-1": [47, 48, 51, 52, 63, 66, 67, 72, 75, 78, 80, 85, 86, 93, 94, 129, 146, 148, 156, 157, 162, 169, 219, 234, 235, 241, 242], "highest_longitudinal_frequency_at_gamma_cm-1": 249, "frequencies_at_zone_boundary_cm-1": {"q = (1, 0, 0) ≡ (0, 1, 0)": [23, 34, 38, 42, 49, 53, 55, 58, 60, 68, 72, 72, 73, 81, 81, 82, 98, 113, 129, 146, 148, 156, 158, 166, 170, 216, 235, 239, 241, 242], "q = (0, 0, 1/2)": [34, 34, 38, 38, 46, 46, 63, 63, 68, 68, 69, 69, 78, 78, 85, 85, 96, 96, 141, 141, 151, 151, 163, 163, 200, 200, 239, 239, 242, 242], "q = (1, 0, 1/2) ≡ (0, 1, 1/2)": [40, 40, 48, 48, 57, 57, 59, 59, 62, 62, 68, 68, 76, 76, 81, 81, 100, 100, 140, 140, 151, 151, 164, 164, 196, 196, 240, 240, 241, 241], "q = (1/2, 1/2, 0)": [40, 41, 47, 57, 58, 61, 63, 66, 69, 69, 73, 74, 80, 89, 89, 90, 96, 99, 134, 138, 140, 144, 151, 175, 185, 188, 219, 237, 249, 264], "q = (1/2, 1/2, 1/2)": [42, 42, 55, 55, 59, 59, 62, 62, 68, 68, 73, 73, 84, 84, 91, 91, 98, 98, 140, 140, 142, 142, 165, 165, 185, 185, 229, 229, 257, 257]}, "dispersion_cm-1": {"(ζ, 0, 0)": {"ζ = 0": [0, 0, 0, 47, 48, 51, 52, 63, 67, 67, 72, 78, 79, 80, 85, 86, 93, 94, 129, 146, 148, 157, 162, 169, 179, 219, 234, 235, 241, 249], "ζ = 1/2*": [41, 41, 48, 51, 60, 62, 66, 66, 68, 69, 73, 74, 81, 83, 89, 93, 96, 98, 134, 138, 140, 144, 151, 175, 185, 188, 219, 237, 248, 264], "ζ = 1": [23, 34, 38, 42, 49, 53, 55, 58, 60, 68, 72, 72, 73, 81, 81, 82, 98, 113, 129, 146, 148, 156, 158, 166, 170, 216, 235, 239, 241, 242]}, "(0, ζ, 0)": {"ζ = 0": [0, 0, 0, 47, 48, 51, 52, 63, 66, 67, 72, 75, 78, 80, 85, 86, 93, 115, 129, 146, 148, 156, 159, 166, 169, 220, 234, 239, 241, 242], "ζ = 1/2*": [14, 21, 28, 41, 53, 53, 56, 57, 62, 70, 72, 73, 77, 79, 83, 84, 96, 114, 129, 146, 148, 156, 159, 166, 169, 218, 235, 239, 241, 242], "ζ = 1": [23, 34, 38, 42, 49, 53, 55, 58, 60, 68, 72, 72, 73, 81, 81, 82, 98, 113, 129, 146, 148, 156, 158, 166, 170, 216, 235, 239, 241, 242]}, "(0, 0, ζ)": {"ζ = 0": [0, 0, 0, 47, 48, 52, 53, 66, 67, 68, 72, 75, 78, 80, 85, 86, 94, 95, 138, 146, 153, 156, 157, 162, 179, 219, 235, 236, 241, 242], "ζ = 1/4*": [17, 21, 31, 45, 48, 49, 54, 67, 68, 68, 70, 74, 76, 82, 82, 86, 95, 95, 137, 148, 150, 155, 158, 165, 185, 215, 236, 238, 241, 242], "ζ = 1/2": [34, 34, 38, 38, 46, 46, 63, 63, 68, 68, 69, 69, 78, 78, 85, 85, 96, 96, 141, 141, 151, 151, 163, 163, 200, 200, 239, 239, 242, 242]}}, "density_of_states": {"bin_width_cm-1": 20, "percent_of_modes": [0, 5, 16, 22, 16, 0, 6, 10, 6, 4, 2, 6, 6, 1]}, "mean_frequency_cm-1": 115, "mean_frequency_by_element_cm-1": {"Ba": 74, "Ca": 154, "Mg": 207, "Bi": 71}, "debye_temperature_of_the_mean_frequency_K": 221, "widest_gap_cm-1": 14, "branch_groups": [{"branches": 18, "range_cm-1": [0, 115], "kinetic_energy_percent": {"Bi": 63, "Ba": 33}}, {"branches": 12, "range_cm-1": [129, 264], "kinetic_energy_percent": {"Mg": 47, "Ca": 46}}], "zero_point_energy_meV_per_atom": 21.4, "vibrational_free_energy_meV_per_atom": {"50 K": 20, "100 K": 12, "200 K": -16, "298 K": -57, "600 K": -225, "1000 K": -508}, "vibrational_entropy_J_per_K_mol_atoms": {"50 K": 8.5, "100 K": 19.8, "200 K": 34.7, "298 K": 44.2, "600 K": 61.3, "1000 K": 74.0}, "isochoric_heat_capacity_J_per_K_mol_atoms": {"50 K": 12.6, "100 K": 19.5, "200 K": 23.2, "298 K": 24.1, "600 K": 24.7, "1000 K": 24.9}, "isochoric_specific_heat_at_298_K_J_per_g_K": 0.195, "mean_on_site_force_constant_N_per_m": {"Ba": 49, "Ca": 59, "Mg": 65, "Bi": 74}, "rms_displacement_along_one_axis_at_298_K_Å": {"Ba": 0.12, "Ca": 0.115, "Mg": 0.118, "Bi": 0.106}, "rms_displacement_along_one_axis_at_0_K_Å": {"Ba": 0.043, "Ca": 0.055, "Mg": 0.062, "Bi": 0.037}, "rms_displacement_by_axis_at_298_K_Å": {"Ba": {"a": 0.113, "b": 0.106, "c": 0.138}, "Ca": {"a": 0.111, "b": 0.127, "c": 0.104}, "Mg": {"a": 0.107, "b": 0.114, "c": 0.132}, "Bi": {"a": 0.096, "b": 0.105, "c": 0.117}}}, "structure": {"cell": {"a": 4.859, "b": 18.966, "c": 7.509}, "sites": [["Ba", "4a", 0, 0.1978, 0], ["Ca", "4a", 0, 0.0195, 0.2917], ["Mg", "4a", 0, 0.4067, 0.1185], ["Bi", "4a", 0, 0.1655, 0.5151], ["Bi", "4a", 0, 0.4406, 0.5102]], "relaxed_in": "r²SCAN+rVV10", "starting_structure": "a calculated one from the Open Quantum Materials Database"}, "ground_state": {"method": "r²SCAN+rVV10", "program": "dft", "energy_above_hull_meV_per_atom": 0, "magnetic_order": "none"}, "notes_on_the_results": {"notes": ["The zone's boundary is listed only where a wave doubles the cell. The softest mode there has 81% of its kinetic energy on Bi, and moves the atoms mostly along c."]}, "run_times": {"this_property": ["r²SCAN+rVV10 single point (10 atoms, 192 k-points): 33 s on 4 vCPUs (AMD EPYC).", "r²SCAN+rVV10 single point, 80 runs: from 17 s (10 atoms, 192 k-points) to 64 s (20 atoms, 96 k-points) on 16 vCPUs (AMD EPYC), summing to 54 min.", "r²SCAN DFPT permittivity and Born charges with their ground state (10 atoms, 144 k-points, 864-point k-mesh for the density and further k-points of its own for the field's response): 3.0 min on 16 vCPUs (AMD EPYC).", "phonopy, phonon spectrum and thermal properties from given force constants (10 atoms): 2 s on 4 vCPUs (Intel Xeon).", "phonopy, phonon density of states from given force constants (10 atoms): 1 s on 4 vCPUs (Intel Xeon).", "phonopy, phonon dispersion from given force constants (10 atoms): 1 s on 4 vCPUs (Intel Xeon).", "Together these used 15 vCPU-hours."]}}